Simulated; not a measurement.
{"material": "amorphous La₄₀Al₃₈Ge₂₂ oxide", "family": "optical oxide films and glasses", "design": {"base": "Ge", "second": "La", "second_percent": 40, "third": "Al", "third_percent": 38, "fourth": null, "fourth_percent": 0}, "nominal_atomic_percent": {"Al": 14.56, "Ge": 8.43, "La": 15.33, "O": 61.69}, "method": "One cell of this glass, which learned potentials quenched from the melt and DFT then relaxed. One cell's values scatter about the glass's. Springs kept the hot anions from pairing. So fast a quench leaves more disorder than a real glass has, and the composition may really crystallise or unmix. VASP then calculated the cells in r²SCAN+rVV10 at one k-point, without spin. A cell counts as relaxed if no force is over 0.15 eV/Å. A learned potential proposes how the ions follow a strain or a field, and directions in which it slides are pinned. That can leave one cell's modulus a fifth too high. The moduli are Voigt's averages, an upper bound. Neighbours are counted within 1.32 times the cation's usual distance to its three nearest anions, and their means are over the cations. The mean bond length averages each kind of bond's median. The formation energy is from the elements' crystals and molecules, whose runs had their own cutoff and k-meshes, with no correction. The electrons' responses are plain r²SCAN's. The spectrum is of independent electrons on a finer mesh, with the empty bands raised by HSE06's shift. Tauc's line is fitted where α is 30,000 to 200,000 per cm, and no gap is given where it ends well below the cells' lowest transitions. The index is at 633 nm, from ε∞ in a finite field, with that spectrum's dispersion.", "check_against_measurements": {"summary": "Against measurements on dense films and bulk glasses of oxides and oxynitrides, this method's mean error, and its root-mean-square error in a change, were: density 1% low and 5% (45 cases); Young's modulus 18% low and 21% (29 cases); index 1% high and 3% (34 cases); dielectric constant κ 3% low and 37% (76 cases); Tauc gap 13% low and 23% (31 cases, and 1 with no value). Over amorphous materials of all sorts, they were 1% high and 2% for 50 bond lengths, and 1% high and 13% for 53 coordination numbers. No formation energy or thermal conductivity was compared.", "properties": {"density": {"bar": "met", "least_change_taken_as_resolved": "12%"}, "Young's modulus": {"bar": "missed, with an error in a change of 21% (23% among films), against a bar of 11% and 64% for predicting no change", "least_change_taken_as_resolved": "26%"}, "refractive index": {"bar": "missed, with an error in a change of 4.1% among films, against a bar of 3.5% and 19% for predicting no change", "least_change_taken_as_resolved": "7%"}, "dielectric constant κ": {"bar": "missed, with an error in a change of 37% (45% among films), against a bar of 15% and 90% for predicting no change", "least_change_taken_as_resolved": "57%"}, "Tauc gap": {"bar": "missed, with an error in a change of 23%, against a bar of 9% and 39% for predicting no change", "least_change_taken_as_resolved": "26%"}, "mean bond length": {"bar": "missed, with an error in a change of 2.7% among films, against a bar of 2% and 22% for predicting no change", "least_change_taken_as_resolved": "4%"}, "mean coordination number": {"bar": "missed, with an error in a change of 13% (15% among films), against a bar of 10% and 69% for predicting no change", "least_change_taken_as_resolved": "17%"}}}, "atoms_in_the_cell": {"Al": 14, "Ge": 9, "La": 16, "O": 63}, "density_g_per_cm3": 5.101, "youngs_modulus_gpa": 102.292, "mean_coordination": 5.718, "mean_bond_length_angstrom": 2.208, "formation_energy_ev_per_atom": -3.094, "static_dielectric_constant": 14.348, "refractive_index": 1.886, "tauc_gap_ev": 5.391, "bulk_modulus_gpa": 76.932, "shear_modulus_gpa": 40.008, "electronic_dielectric_constant": 3.476, "hse06_gap_between_levels_at_gamma_ev": 4.699, "failures": [], "structure_from_the_learned_potential": {"cubic_cell_side_angstrom": 11.275, "positions_angstrom": {"Al": [[6.807, 0.007, 10.109], [7.503, 4.5, 9.21], [3.859, 7.544, 0.789], [4.107, 4.988, 5.168], [8.695, 9.33, 10.651], [7.017, 7.77, 8.734], [1.828, 5.566, 10.668], [8.674, 7.466, 1.487], [10.102, 3.905, 8.932], [8.699, 2.063, 7.028], [9.161, 0.038, 1.281], [2.612, 6.248, 3.121], [6.613, 6.576, 0.025], [5.328, 2.26, 9.581]], "Ge": [[7.071, 2.14, 1.149], [0.429, 0.584, 2.382], [0.554, 4.355, 4.005], [2.341, 0.26, 7.776], [1.132, 7.016, 5.575], [0.671, 6.436, 8.552], [4.182, 10.57, 0.699], [11.105, 0.657, 5.629], [5.057, 7.719, 6.124]], "La": [[4.518, 5.342, 8.888], [10.094, 4.669, 1.114], [8.505, 2.281, 3.859], [7.965, 10.219, 6.635], [1.595, 3.439, 7.119], [6.492, 9.534, 2.849], [1.948, 2.154, 10.874], [9.849, 9.013, 4.01], [0.498, 8.759, 0.638], [8.777, 5.818, 6.193], [6.416, 5.392, 3.092], [2.853, 10.102, 4.274], [3.691, 2.473, 3.022], [5.147, 2.023, 6.336], [4.327, 9.32, 8.935], [10.621, 0.255, 9.413]], "O": [[3.175, 10.268, 6.962], [3.656, 4.381, 6.787], [1.002, 4.272, 0.112], [7.555, 6.128, 8.297], [1.459, 1.938, 1.986], [10.671, 5.369, 8.071], [7.434, 1.562, 5.942], [9.989, 0.427, 2.927], [10.887, 0.412, 0.598], [0.769, 0.805, 7.137], [10.119, 2.119, 5.854], [10.218, 10.493, 5.888], [9.054, 8.007, 5.93], [3.939, 7.477, 7.465], [0.974, 0.63, 4.332], [3.882, 3.141, 10.033], [7.847, 10.289, 4.398], [9.024, 4.313, 10.205], [10.457, 3.59, 3.325], [1.001, 7.533, 7.262], [3.139, 1.804, 7.688], [3.949, 5.148, 3.259], [7.88, 5.824, 1.288], [4.283, 10.18, 2.381], [6.551, 1.762, 10.796], [1.977, 5.236, 8.859], [3.699, 0.933, 0.582], [8.756, 3.646, 7.768], [3.362, 6.238, 10.997], [0.703, 6.928, 10.228], [2.69, 7.614, 2.09], [4.869, 8.821, 4.795], [10.364, 9.313, 10.092], [3.999, 0.895, 4.571], [6.323, 8.441, 7.185], [1.851, 3.473, 4.754], [10.39, 7.122, 1.56], [8.843, 0.723, 8.105], [8.668, 2.791, 1.399], [5.981, 3.009, 2.165], [5.51, 6.151, 5.464], [6.344, 5.06, 10.456], [5.064, 3.528, 4.723], [7.57, 9.464, 9.163], [0.061, 2.694, 9.066], [5.743, 10.292, 11.169], [3.361, 9.122, 11.223], [9.084, 9.476, 1.327], [5.588, 0.548, 8.863], [5.634, 7.497, 9.792], [6.172, 3.394, 8.482], [7.993, 7.749, 11.063], [2.685, 6.406, 4.967], [5.51, 7.235, 1.296], [7.479, 0.569, 1.936], [1.936, 11.171, 9.438], [0.065, 5.562, 5.368], [7.948, 7.72, 3.092], [1.17, 10.248, 2.338], [0.876, 8.393, 4.608], [1.124, 5.416, 2.763], [8.016, 4.495, 4.486], [8.462, 11.165, 10.811]]}}, "structure_relaxed_by_dft": {"cubic_cell_side_angstrom": 11.153, "positions_angstrom": {"Al": [[7.007, 0.307, 9.554], [7.263, 4.291, 9.093], [3.867, 7.673, 0.85], [4.019, 4.884, 5.102], [8.652, 9.147, 10.558], [7.106, 7.58, 8.592], [2.335, 4.891, 10.729], [8.471, 7.434, 1.542], [9.83, 3.596, 8.829], [8.446, 1.956, 6.937], [9.023, 0.057, 1.161], [2.705, 6.397, 3.193], [6.536, 6.483, 11.134], [4.682, 2.433, 9.741]], "Ge": [[7.01, 2.201, 0.94], [0.36, 0.366, 2.325], [0.612, 4.507, 3.863], [2.437, 0.409, 7.836], [1.185, 7.02, 5.765], [0.485, 6.118, 8.742], [4.433, 10.74, 0.407], [11.025, 0.658, 5.704], [4.978, 7.662, 5.991]], "La": [[4.486, 5.471, 8.606], [9.977, 4.746, 0.948], [8.436, 2.264, 3.723], [7.723, 10.052, 6.53], [1.471, 3.533, 7.005], [6.464, 9.585, 2.783], [1.513, 1.849, 10.828], [9.833, 8.883, 3.927], [0.712, 8.191, 0.647], [8.734, 5.714, 6.117], [6.349, 5.389, 3.083], [2.824, 10.041, 4.092], [3.755, 2.439, 2.978], [5.038, 1.882, 6.378], [4.46, 9.339, 8.75], [10.421, 10.975, 8.988]], "O": [[3.328, 10.455, 6.876], [3.535, 4.325, 6.725], [1.041, 3.994, 0.282], [7.395, 5.901, 8.144], [1.749, 1.403, 2.003], [10.643, 4.903, 7.908], [7.272, 1.487, 5.768], [9.798, 0.4, 2.832], [10.773, 0.503, 0.564], [1.165, 1.156, 6.837], [9.953, 2.071, 5.882], [10.189, 10.496, 6.448], [8.992, 7.893, 5.804], [3.793, 7.517, 7.288], [0.785, 0.386, 4.275], [3.6, 3.697, 10.398], [7.919, 10.247, 4.294], [8.802, 4.17, 10.075], [10.456, 3.641, 3.175], [0.848, 7.299, 7.485], [3.282, 1.915, 8.316], [3.919, 5.161, 3.231], [7.77, 5.744, 1.279], [4.39, 10.844, 2.139], [6.424, 1.882, 10.428], [1.975, 5.149, 8.941], [3.883, 1.094, 10.826], [8.416, 3.501, 7.706], [2.906, 6.493, 11.125], [11.096, 6.419, 10.323], [2.981, 7.893, 2.37], [4.891, 8.835, 4.702], [10.416, 9.134, 10.297], [3.877, 0.9, 4.58], [6.273, 8.249, 7.1], [1.897, 3.566, 4.605], [10.175, 7.151, 1.844], [8.345, 0.786, 8.225], [8.629, 2.768, 1.271], [5.93, 3.051, 2.001], [5.421, 6.053, 5.443], [6.17, 4.974, 10.338], [5.014, 3.445, 4.705], [8.073, 9.046, 8.816], [11.022, 2.347, 9.005], [5.92, 10.336, 10.71], [3.511, 9.228, 11.131], [8.7, 9.392, 1.35], [5.848, 0.014, 8.198], [5.669, 7.432, 9.637], [5.709, 3.32, 8.459], [7.948, 7.583, 10.922], [2.704, 6.407, 5.025], [5.491, 7.222, 1.239], [7.351, 0.632, 1.763], [1.698, 10.894, 9.257], [0.124, 5.576, 5.327], [7.692, 7.637, 3.124], [0.856, 9.818, 2.348], [0.955, 8.469, 4.889], [1.188, 5.69, 2.707], [7.977, 4.431, 4.409], [8.46, 10.999, 10.562]]}}, "run_times": ["melt and quench on the learned potential PET-MAD-S 1.6 (with VASP's single points, to correct its pressure), 6 runs (99 to 102 atoms): 7,802 to 11,258 s each on 4 vCPUs (AMD EPYC).", "r²SCAN+rVV10 relaxation in VASP, 6 runs (99 to 102 atoms): 672 to 7,399 s each on 16 vCPUs (AMD EPYC).", "r²SCAN response to a field in VASP, 4 runs (99 to 102 atoms): 1,150 to 3,312 s each on 16 vCPUs (AMD EPYC, Intel Xeon).", "r²SCAN+rVV10 force constants in VASP, 4 runs (99 to 102 atoms): 1,756 to 2,654 s each on 16 vCPUs (AMD EPYC).", "r²SCAN+rVV10 elastic constants in VASP, 6 runs (99 to 102 atoms): 2,235 to 8,581 s each on 16 vCPUs (AMD EPYC, Intel Xeon).", "HSE06 levels in VASP, 4 runs (99 to 102 atoms): 271 to 465 s each on 16 vCPUs (AMD EPYC, Intel Xeon).", "r²SCAN optical spectrum in VASP, 4 runs (99 to 102 atoms): 758 to 1,838 s each on 16 vCPUs (AMD EPYC, Intel Xeon)."]}